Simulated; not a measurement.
{"formula": "TaNi3", "space_group": "P2_1/m", "property": "relaxed structure and ground state", "method": {"name": "rev-vdW-DF2", "program": "VASP 6.6.1", "in_general": "The crystal is relaxed with density functional theory in VASP, a plane-wave PAW code, using rev-vdW-DF2, a nonlocal van der Waals functional, with spin. DFT starts from a learned potential's guess (PET-MAD or PET-OMat) where that lies near the starting structure, and from the starting structure too where the guess goes far. A few collinear magnetic orders are tried wherever a moment survives, and the relaxation keeps the starting symmetry unless such an order lowers it. All this is at 0 K, for perfectly ordered crystals, without zero-point energy, spin–orbit coupling or a Hubbard U. VASP gives the energies, forces and stresses, and our own optimiser moves the atoms and the cell, with the stress corrected for the finite cutoff."}, "structure": {"cell": {"a": 4.519, "b": 5.096, "c": 8.6, "beta": 100.78}, "sites": [["Ta", "2e", 0.1127, 0.25, 0.3779], ["Ta", "2e", 0.29, 0.25, 0.8727], ["Ni", "2e", 0.701, 0.25, 0.1267], ["Ni", "2e", 0.868, 0.25, 0.6242], ["Ni", "4f", 0.2052, 0.0012, 0.1232], ["Ni", "4f", 0.3856, 0.5022, 0.6266]], "relaxed_in": "rev-vdW-DF2", "starting_structure": "a calculated one from the Materials Project", "before_relaxation": {"space_group": "P2_1/m", "cell": {"a": 4.5, "b": 5.078, "c": 8.564, "beta": 100.88}, "sites": [["Ta", "2e", 0.1125, 0.25, 0.3782], ["Ta", "2e", 0.2895, 0.25, 0.8725], ["Ni", "2e", 0.7021, 0.25, 0.1266], ["Ni", "2e", 0.8658, 0.25, 0.6238], ["Ni", "4f", 0.2058, 0.0013, 0.1232], ["Ni", "4f", 0.3859, 0.5026, 0.6267]]}}, "values": {"volume_Å3_per_atom": 12.16, "density_g_per_cm3": 12.19, "formation_energy_eV_per_atom": -0.383, "band_gap_eV": 0.0, "magnetic_order": "none"}, "notes_on_the_results": {"notes": ["Relaxed TaNi₃: space group P2_1/m, 16 atoms in the primitive cell, 12.16 Å³ per atom, 12.19 g/cm³", "Neighbours: Ta1 has 12 Ni at 2.55 to 2.63 Å [anticuboctahedron]. Ta2 has 12 Ni at 2.55 to 2.61 Å [cuboctahedron]. Ni1 has 4 Ta (2 at 2.55, 1 at 2.57 and 1 at 2.59 Å) and 8 Ni at 2.56 to 2.61 Å [cuboctahedron]. Ni2 has 8 Ni at 2.53 to 2.67 Å and 4 Ta (2 at 2.55, 1 at 2.57 and 1 at 2.58 Å) [anticuboctahedron]. Ni3 has 8 Ni at 2.54 to 2.61 Å and 4 Ta at 2.58 to 2.63 Å [cuboctahedron]. Ni4 has 8 Ni at 2.53 to 2.67 Å and 4 Ta (2 at 2.58 and 2 at 2.60 Å) [anticuboctahedron]. The shortest Ta–Ta distance is 3.57 Å.", "Formation energy: −0.383 eV per atom, from bcc Ta (space group Im-3m) and ferromagnetic fcc Ni (space group Fm-3m).", "Magnetism: no moments. No lower state came from starting with parallel spins.", "Band gap (rev-vdW-DF2): none, so it is a metal. The density of states at the Fermi level, averaged over about 0.1 eV, is 0.49 per eV per atom."]}, "run_times": {"this_calculation": ["VASP, rev-vdW-DF2 single point, 5 runs (16 atoms): from 2.6 min (120 k-points, light settings) to 6.1 min (270 k-points) on 32 vCPUs, summing to 22 min.", "The learned potential PET-OMat, finite-difference Hessian to precondition DFT's relaxation, 2 runs (16 atoms): 10 s each on 4 vCPUs (AMD EPYC).", "VASP, rev-vdW-DF2 relaxation, 2 runs (16 atoms): 57 min (108 k-points, 8 steps) and 74 min (270 k-points, 11 steps) on 32 vCPUs.", "VASP, rev-vdW-DF2 single point with band energies (16 atoms, 240 k-points, bands at 184 k-points): 17 min on 32 vCPUs (Intel Xeon).", "Together these used 91 vCPU-hours."]}}